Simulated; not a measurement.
{"series": "Rh in silicides, on a non-metal's site", "what_changes": "the host", "about": "These values are gathered from the members' own records, and the series may have further members that aren't given here. A pair of members is compared in the methods that have both. The methods disagree on it if two put it in opposite orders, each by more than any stated margin, and it's otherwise too close to tell if one is within that margin. Signs are counted likewise. A percentage is null where the mean size is within the margin. Agreement between methods doesn't show that they're right.", "quantities": [{"quantity": "the solution energy from the guest's element, with the replaced atom going to its own pure element, in eV", "methods_and_checks": [{"for": ["C49 TiSi₂ (Si site)", "TiSi (Si site)", "TiSi₂ (Si site)", "Ti₅Si₃ (Si site)", "CoSi₂ (Si site)", "NiSi (Si site)", "NiSi₂ (Si site)", "Ni₂Si (Si site)", "Ni₃Si (Si site)", "ZrSi₂ (Si site)", "NbSi₂ (Si site)", "MoSi₂ (Si site)", "Mo₃Si (Si site)", "CsCl-type RuSi (Si site)", "Pd₂Si (Si site)", "TaSi₂ (Si site)", "WSi₂ (Si site)", "IrSi (Si site)"], "about": "Calculated in the DFT code at 0 K, at r²SCAN's structures, which began from a learned potential's search. The other methods are single points. These solution energies haven't been checked against measurements."}, {"for": ["VSi₂ (Si site)", "CoSi (Si site)"], "about": "The other methods are single points. These solution energies haven't been checked against measurements."}], "members": [{"member": "C49 TiSi₂ (Si site)", "r²SCAN": -0.82, "PBEsol": -0.61, "RPBE": -0.83, "optB86b-vdW": -0.69}, {"member": "TiSi (Si site)", "r²SCAN": 0.94, "PBEsol": 1.19, "RPBE": 0.84, "optB86b-vdW": 0.99}, {"member": "TiSi₂ (Si site)", "r²SCAN": 0.89, "PBEsol": 1.14, "RPBE": 0.81, "optB86b-vdW": 0.92}, {"member": "Ti₅Si₃ (Si site)", "r²SCAN": 1.22, "PBEsol": 1.37, "RPBE": 1.11, "optB86b-vdW": 1.17}, {"member": "VSi₂ (Si site)"}, {"member": "CoSi (Si site)"}, {"member": "CoSi₂ (Si site)", "r²SCAN": 0.75, "PBEsol": 0.96, "RPBE": 0.65, "optB86b-vdW": 0.75}, {"member": "NiSi (Si site)", "note": "Its own record lists a doubt.", "r²SCAN": 1.63, "PBEsol": 1.87, "RPBE": 1.46, "optB86b-vdW": 1.61}, {"member": "NiSi₂ (Si site)", "note": "Its own record lists a doubt.", "r²SCAN": -1.34, "PBEsol": -0.92, "RPBE": -0.77, "optB86b-vdW": -0.89}, {"member": "Ni₂Si (Si site)", "r²SCAN": 2.31, "PBEsol": 2.5, "RPBE": 2.06, "optB86b-vdW": 2.17}, {"member": "Ni₃Si (Si site)", "r²SCAN": 3.03, "PBEsol": 3.3, "RPBE": 2.8, "optB86b-vdW": 2.92}, {"member": "ZrSi₂ (Si site)", "r²SCAN": -0.48, "PBEsol": -0.25, "RPBE": -0.45, "optB86b-vdW": -0.35}, {"member": "NbSi₂ (Si site)", "r²SCAN": 1.16, "PBEsol": 1.3, "RPBE": 1.03, "optB86b-vdW": 1.09}, {"member": "MoSi₂ (Si site)", "note": "Its own record lists a doubt.", "r²SCAN": 2.71, "PBEsol": 2.69, "RPBE": 2.39, "optB86b-vdW": 2.45}, {"member": "Mo₃Si (Si site)", "r²SCAN": 1.32, "PBEsol": 1.41, "RPBE": 1.19, "optB86b-vdW": 1.19}, {"member": "CsCl-type RuSi (Si site)", "r²SCAN": 1.97, "PBEsol": 2.23, "RPBE": 1.96, "optB86b-vdW": 1.97}, {"member": "Pd₂Si (Si site)", "r²SCAN": 2.38, "PBEsol": 3.12, "RPBE": 2.23, "optB86b-vdW": 2.68}, {"member": "TaSi₂ (Si site)", "r²SCAN": 0.68, "PBEsol": 0.82, "RPBE": 0.52, "optB86b-vdW": 0.62}, {"member": "WSi₂ (Si site)", "note": "Its own record lists a doubt.", "r²SCAN": 2.25, "PBEsol": 2.24, "RPBE": 1.91, "optB86b-vdW": 2.01}, {"member": "IrSi (Si site)", "r²SCAN": 3.18, "PBEsol": 3.26, "RPBE": 2.96, "optB86b-vdW": 3.03}]}, {"quantity": "the migration barrier of the guest and a vacancy as a pair, along the easiest direction, in eV"}, {"quantity": "the activation energy at a fixed concentration of vacancies, in eV"}, {"quantity": "the binding energy of the lowest pair of the guest and a vacancy, positive where they attract, in eV"}]}